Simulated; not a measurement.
{"formula": "Fe2RuSi", "space_group": "F-43m", "property": "Mössbauer parameters", "of": {"nucleus": "99Ru"}, "method": {"name": "r²SCAN", "program": "dft", "known_error": "In our tests its isomer shifts missed 11 measured ones by 0.06 mm/s on average, of a range of 1.9."}, "notes": ["The parameters are for atoms at rest. Velocities are for the γ ray of 89.4 keV.", "The hyperfine field rests on the calculated magnetic order, leaves out its orbital and dipolar parts, which can be as large, and isn't given as a value. In our tests on two oxides, with parallel spins, it was 0.9 and 2.9 times the measured one.", "The isomer shift is against Ru metal, from the density at the nucleus by a straight line that is fitted to the measured shifts of 11 sites. Four of those are complex ions, which we calculated in salts of our own choice.", "The remaining notes are on the crystal's structure and ground state.", "r²SCAN puts the magnetic metals Cr, Fe and Co too low in energy beside many of their compounds, so one that has been made can seem unstable, most of all where that element is among its competing phases.", "r²SCAN can give a metal moments that are too large, or that the real one lacks, and can choose the wrong order."], "values": {"sites": {"Ru": {"isomer_shift_mm_per_s": -0.27, "quadrupole_coupling_mm_per_s": 0, "contact_hyperfine_field_T": null}}}, "structure": {"cell": {"a": 5.763}, "sites": [["Fe", "4a", 0, 0, 0], ["Fe", "4c", 0.25, 0.25, 0.25], ["Ru", "4b", 0.5, 0.5, 0.5], ["Si", "4d", 0.75, 0.75, 0.75]], "relaxed_in": "r²SCAN", "starting_structure": "a calculated one from the Open Quantum Materials Database"}, "ground_state": {"method": "r²SCAN", "program": "dft", "energy_above_hull_meV_per_atom": 33, "magnetic_order": "ferromagnetic"}, "notes_on_the_results": {"notes": ["At Ru the calculation gives a contact hyperfine field of −49.9 T, counted as positive along the crystal's net spin moment.", "By Löwdin's projections, Ru's d orbitals hold 7.62 electrons. These counts move charge from anions to cations, so they compare only between sites with like neighbours, and to about 0.03 electron."]}, "run_times": {"this_property": ["r²SCAN single point with electric field gradients (4 atoms, 27×27×27 k-mesh, spin-polarised): 40 s on 16 vCPUs (AMD EPYC).", "r²SCAN single point with electric field gradients (4 atoms, 20×20×20 k-mesh, spin-polarised): 69 s on 4 vCPUs (AMD EPYC).", "r²SCAN single point (4 atoms, 16×16×16 k-mesh, spin-polarised): 37 s on 4 vCPUs (AMD EPYC).", "Together these used 18 vCPU-minutes."]}}